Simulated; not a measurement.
{"formula": "ErCoSi", "space_group": "Pnma", "property": "magnetic ground state among collinear orders", "method": {"name": "r²SCAN", "program": "our DFT code", "known_error": "On metals of V to Ni other than oxides and halides in our tests, it told rightly whether a magnet has a net moment or is an antiferromagnet in 82 of 96, made strong magnets' net moments 14% too large on average, and gave moments to 13 of 22 that have no magnetic order. Its competing phases and elements may have used one too. Put on one zero, their energies agreed within 0.13 meV per atom in nine of ten, but about one magnetic run in fifty ended in another state."}, "notes": ["The moments are spins alone, and a site's is that within a sphere whose radius is about 0.4 of its atom's shortest bond.", "A real form can lie above another if it is made at high pressure or temperature. DFT can also misrank two forms, as r²SCAN puts rutile above anatase, and hcp Co above bcc.", "Er is calculated as trivalent, with its 4f electrons held in the core, so their moment and levels are left out. Its PAW file is pslibrary's, regenerated with an added f projector that was set by agreement with VASP.", "r²SCAN puts the magnetic metals Cr, Fe and Co too low in energy beside many of their compounds, so one that has been made can seem unstable, most of all where that element is among its competing phases.", "r²SCAN can give a metal moments that are too large, or that the real one lacks, and can choose the wrong order."], "caution": "Some of these results are doubtful; see the notes after them.", "values": {"magnetic_order_without_4f_moments": "antiferromagnetic", "kind_of_order_is_decided_in_this_method": true, "net_moment_without_4f_moments_μB_per_formula_unit": 0.0, "site_moments_without_4f_moments_μB": {"Co": [0.96, -0.96]}, "list_of_orders": [{"order": "the ground state's order (spins opposed in none of the Co–Co pairs at 3.09 Å and all at 4.22 Å)", "energy_meV_per_magnetic_atom": -41}, {"order": "spins opposed in half of the Co–Co pairs at 3.09 Å and 2/3 at 4.22 Å", "energy_meV_per_magnetic_atom": -21}, {"order": "spins opposed in half of the Co–Co pairs at 3.09 Å and 1/3 at 4.22 Å", "energy_meV_per_magnetic_atom": -17.1}, {"order": "spins opposed in all of the Co–Co pairs at 3.09 Å and 2/3 at 4.22 Å (0.7 μB on Co)", "energy_meV_per_magnetic_atom": -0.3}, {"order": "parallel spins (0.4 μB on Co)", "energy_meV_per_magnetic_atom": 0}]}, "structure": {"cell": {"a": 6.807, "b": 4.165, "c": 6.856}, "sites": [["Er", "4c", 0.019, 0.25, 0.1929], ["Co", "4c", 0.3473, 0.25, 0.9322], ["Si", "4c", 0.1957, 0.25, 0.6042]], "relaxed_in": "r²SCAN", "starting_structure": "a calculated one from the Materials Project"}, "measured": ["The measured magnetic order of its Er atoms is ferromagnetic, at low temperature (quoted by Zhang and Shen, arXiv:1510.03503, 2015). The calculation holds the 4f electrons of Er in the core, and so leaves out their moments.", "A real order can be non-collinear, or repeat over a longer distance than any of the few arrangements that are calculated."], "ground_state": {"method": "r²SCAN", "program": "our DFT code", "energy_above_hull_meV_per_atom": 17}, "notes_on_the_results": {"notes": ["By their coarse meshes of k-points, the list's energies can be several meV off.", "The crystal lies 17 meV per atom above another structure of this formula, one built by analogy with a form of TbCoSi, in space group P4/nmm.", "Spins are parallel out to 4.17 Å, and opposed in all of the Co–Co pairs at 4.22 Å and in none at 5.25 Å. The spins form (100) layers 1.3 to 2.1 Å apart, two up and two down.", "This is the lowest state found from 21 collinear starts. The list's distances and energies, per Co, are from rougher runs with fewer k-points, on one structure close to the final one. With the two compared states relaxed and with the full k-points, this state lies 27 meV per Co below parallel spins."]}}